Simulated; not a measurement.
{"formula": "BaNb2O6", "space_group": "C2/m", "property": "relaxed structure and formation energy", "method": {"name": "r²SCAN", "program": "dft", "known_error": "On oxides and halides in our tests, it missed measured formation enthalpies by 0.07 eV per atom and volumes by 1% on average. Its competing phases and elements may have used any of our builds. Put on one zero, their energies agreed within 0.13 meV per atom in nine of ten, but about one magnetic run in fifty ended in another state."}, "notes": ["A learned potential took the relaxation's first steps, and DFT finished it. No distortion of lower symmetry was looked for, except any that an order of spins or orbitals brings, so the crystal may be unstable against one.", "The hull is built from a list of measured and predicted phases of these elements, in the same method. Most of those were relaxed by a learned potential and then loosely by DFT, which in a few left the potential's cell as it was.", "In our tests the cohesive energies of 22 transition metals missed by 0.4 eV per atom on average, and a compound carries its elements' errors in proportion.", "A label such as O1 counts that element's sites, in the structure's order.", "The formation energy is relative to bcc Ba, bcc Nb and O₂ molecules.", "In a wide-gap oxide of Ti, V, Nb, Ta, Mo or W, the gap in r²SCAN is typically 0 to 15% below the measured edge of absorption, by our tests."], "caution": "Some of these results are doubtful; see the notes after them.", "structure": {"cell": {"a": 9.911, "b": 3.91, "c": 7.852, "beta": 111.84}, "sites": [["Ba", "2a", 0, 0, 0], ["Nb", "4i", 0.1745, 0, 0.6141], ["O", "4i", 0.0081, 0, 0.6655], ["O", "4i", 0.3022, 0, 0.4371], ["O", "4i", 0.3103, 0, 0.8448]], "relaxed_in": "r²SCAN", "before_relaxation": {"source": "a calculated one from the Alexandria database", "space_group": "C2/m", "cell": {"a": 10.139, "b": 3.961, "c": 7.96, "beta": 112.48}, "sites": [["Ba", "2a", 0, 0, 0], ["Nb", "4i", 0.1754, 0, 0.6145], ["O", "4i", 0.0115, 0, 0.6678], ["O", "4i", 0.3009, 0, 0.4368], ["O", "4i", 0.313, 0, 0.8465]]}}, "values": {"formation_energy_eV_per_atom": -3.084, "energy_above_hull_meV_per_atom": 37, "cohesive_energy_eV_per_atom": 6.63, "band_gap_eV": 3.94, "gap_is_direct": false, "least_direct_gap_eV": 4.06, "density_g_per_cm3": 4.93, "volume_Å3_per_atom": 15.69, "magnetic_order": "none", "dimensions_of_bonding": 3, "is_polar": false, "nearest_neighbours_Å": {"Nb–O": 1.81, "Ba–O": 2.66}, "neighbours": {"Ba": "6 O (2 at 2.66 and 4 at 2.67 Å) [BaO₆ octahedron, angles 80 to 100°]", "Nb": "6 O at 1.81 to 2.27 Å [NbO₆ octahedron, uneven bonds, angles 75 to 104°]", "O1": "2 Nb at 1.84 and 2.27 Å (104° apart) and 1 Ba at 2.66 Å", "O2": "3 Nb (2 at 2.03 and 1 at 2.20 Å)", "O3": "1 Nb at 1.81 Å and 2 Ba at 2.67 Å"}, "shortest_distances_of_other_pairs_Å": {"Nb–Nb": 3.25, "Ba–Ba": 3.91}, "lowest_mixture_of_other_formulas": [{"formula": "BaNb4O11", "space_group": "P6_322", "share_of_atoms": 0.593, "formation_energy_eV_per_atom": -2.998, "structure_is_from": "the Materials Project"}, {"formula": "Ba2Nb2O7", "space_group": "Cmc2_1", "share_of_atoms": 0.407, "formation_energy_eV_per_atom": -3.176, "structure_is_by_analogy": true}], "energy_above_that_mixture_meV_per_atom": -14}, "measured": ["Measured on BaNb2O6 (C2221): band gap 3.84 eV (powder, diffuse reflectance).", "Measured on BaNb2O6 (C2221): band gap 3.77 eV (powder, diffuse reflectance).", "Measured on BaNb2O6 (orthorhombic): density 5.44 g/cm³ (298 K).", "Measured on Ba(NbO3)2 (phase not stated): density 5.44 g/cm³.", "Measured on BaNb2O6 (P21/c): volume 13.86 Å³/atom (diffraction)."], "notes_on_the_results": {"notes": ["Through its 6 O, Ba shares edges with 2 Ba, and corners with 8 Nb. Through its 6 O, Nb shares edges with 3 Nb, and corners with 4 Ba and 2 Nb (Nb–O–Nb 149°).", "The crystal lies 37 meV per atom above another structure of this formula, a measured one (COD 1534920) in space group P2_1/c. That structure has a formation energy of −3.121 eV per atom and 13.9 Å³ per atom, and is listed with 18 atoms in its primitive cell. On its own mesh of k-points, that structure's gap is 3.2 eV in r²SCAN.", "No moments survive from a start with parallel spins.", "The band gap is indirect, from the zone-boundary point k = (0.5, 0.5, 0) to the zone-boundary point k = (1, 0, 0). The least direct gap lies at the zone-boundary point k = (1, 0, 0). Here k is in the reciprocal axes of the conventional cell."]}, "run_times": {"relaxation_and_ground_state": ["The learned potential PET-MAD, first guess at the structure, which DFT may not use (9 atoms): 11 s on 4 vCPUs (AMD EPYC).", "r²SCAN single point, 2 runs (9 atoms): 10 s (72 k-points, spin-polarised) and 14 s (288 k-points) on 4 vCPUs.", "r²SCAN relaxation (9 atoms, 72 k-points, 6 steps): 11 s on 4 vCPUs (AMD EPYC).", "r²SCAN single point with band energies, 2 runs (9 atoms, 72 k-points): 8 s (bands at 12 k-points) and 17 s (bands at 125 k-points) on 4 vCPUs (AMD EPYC).", "Together these used 4.7 vCPU-minutes."]}}